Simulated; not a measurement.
{"step": "dmpd* + O* → CH3C(CH)CHC(CH2)CH3* + OH*", "abbreviations": {"dmpd": "2,4-dimethylpentadienyl, C7H11"}, "face": "Ru(10-15)", "about": "Part of a network of reactions for the thermal atomic layer deposition of Ru on itself. The slab was cut from the crystal at rev-vdW-DF2's lattice (a = 2.711, c = 4.276 Å), and is 7.2 Å thick, with its lowest 50% of atoms held. It has narrow (0001) terraces, between steps of both close-packed sorts. In rev-vdW-DF2's tests of this slab with Cl, CO and an adatom, a finer k-mesh than the energies' moved an energy of adsorption by up to 0.01 eV (0.6%), a wider cell (where the site was the same) by 0.01 eV (0.6%), and more held layers by 0.13 eV (7.0%), where the percentages are of those energies' mean size.", "method": "Plane-wave PAW DFT in our DFT code. rev-vdW-DF2 made the structures and vibrations, from starts that learned potentials proposed, and r²SCAN+rVV10, optB88-vdW and RPBE are single points on those structures. optB88-vdW is close kin to rev-vdW-DF2, so their agreement shows little, and RPBE has no dispersion, so it binds large fragments too weakly. A star marks what is adsorbed. Each fragment is alone in its cell on a clean face, where a film that grows is crowded and rough. Energies are electronic, with no zero-point energy unless they say so. The slab is Ru80, with its lowest 40 atoms held, in a cell of 1.35 nm² by 25 Å, with a dipole correction. Its k-mesh is 2×2 shifted for structures and 3×3 for energies, which are extrapolated from a Gaussian smearing of 0.2 eV. Each energy had a search for lower electronic states. rev-vdW-DF2's also tested for a magnet, and the other methods have spin only where it found one. Wavenumbers are with the slab held still, so by the reduced mass the stretch of a bond to one of its atoms is too low, by up to about half where that atom is much the lighter. Reactants and products are each at their lowest found, and apart, from runs that aren't among those timed here. Atoms count as bonded within 1.22 times the sum of their covalent radii plus 0.1 Å, and hollows of different stacking aren't told apart.", "search": "The learned potential PET-MAD began 18 scans and 40 guesses with the bonds half made, and refined the lowest, which it also tried at 24 other places. Another learned potential climbed from 32 copies of the lowest tops. DFT tried 4 of the lowest paths, and a lower one may exist. Moves between sites and conformers are taken to be faster than the step. One calculator jumped between all these structures, which is the likely cause of any warning on its trajectory's energy.", "known_errors": ["Against 15 barriers of small molecules on Ru, Rh, Ir and NiAl, derived from measurements (three are those of functionals that match molecular beams, one of them RPBE), the mean absolute error was 0.41 eV (46% of the mean size) in rev-vdW-DF2, 0.50 (55%) in r²SCAN+rVV10, 0.35 (39%) in optB88-vdW and 0.16 (18%) in RPBE. On average rev-vdW-DF2 put the 7 from the gas 0.56 eV (77%) too low, the 5 splittings on the surface 0.29 eV (31%) too low and the 3 recombinations 0.28 eV (22%) too high. In rev-vdW-DF2, 29 differences between them of over 0.2 eV (0.87 on average) were 58% off, and 86% had the right sign. So rev-vdW-DF2 missed our pass mark (0.2 eV and 25%, with differences under 50% off and 85% right in sign). RPBE met it. Trends between faces are barely tested. No measured case had a halogen, a precursor or a large ligand, or was on Mo or a silicide.", "A random 162 steps were searched again on PET-MAD alone, about three times as hard and from another seed. In rev-vdW-DF2 its top was over 0.1 eV lower (about 14% of a typical barrier) in 24, and that much higher in 11. Only 10 of the lower ones were converged saddles that lead to the products, and those were at most 0.5 eV lower.", "As a test of the program alone, VASP made r²SCAN+rVV10 single points on the same structures for 1099 steps of smaller fragments without spin. Its barriers differed from our DFT code's by a mean 0.004 eV (0.6% of their mean size), and by at most 0.03."], "outcome": "The top is a saddle that was converged on DFT's forces, with a negative curvature along its mode. DFT relaxations from its two sides gave the structures before and after it. Those could stop at 0.05 eV/Å, so either may be a shelf and no true minimum.", "top_above_the_reactants_eV": {"rev-vdW-DF2": 1.91, "r²SCAN+rVV10": 2.01, "optB88-vdW": 1.93, "RPBE": 1.86, "range": "0.15 eV, 8% of their mean size (0.10 eV without RPBE)"}, "reaction_energy_eV": {"rev-vdW-DF2": 0.75, "r²SCAN+rVV10": 0.74, "optB88-vdW": 0.9, "RPBE": 0.96, "range": "0.22 eV, 26% of their mean size (0.16 eV without RPBE)", "signs": "agree"}, "rates": {"about": "By transition-state theory, at kT/h over the highest in free energy of the top and the two sides, with no tunnelling, diffusion or count of equivalent paths. Where two fragments meet, a constant is per site, and is to be multiplied by both coverages. The adsorbate's atoms vibrate harmonically on a rigid slab, with imaginary modes and those under 50 cm⁻¹ raised to that, which understates the entropy of what is loosely bound.", "°C": [200, 300, 400], "forward": {"rev-vdW-DF2_zero_point_change_to_the_top_eV": -0.14, "rev-vdW-DF2_prefactor_over_the_top_at_300_°C_per_s": "1.7e+13", "log10_rate_constant_per_s": {"rev-vdW-DF2": [-5.7, -2.3, 0.0], "r²SCAN+rVV10": [-6.8, -3.3, -0.7], "optB88-vdW": [-5.9, -2.5, -0.1], "RPBE": [-5.1, -1.9, 0.4], "range": [1.7, 1.4, 1.1], "range_without_RPBE": [1.1, 1.0, 0.7]}}, "backward": {"rev-vdW-DF2_zero_point_change_to_the_top_eV": -0.02, "rev-vdW-DF2_prefactor_over_the_top_at_300_°C_per_s": "7.4e+12", "log10_rate_constant_per_s": {"rev-vdW-DF2": [0.7, 2.8, 4.3], "r²SCAN+rVV10": [-0.5, 1.9, 3.5], "optB88-vdW": [2.1, 4.0, 5.3], "RPBE": [3.5, 5.2, 6.3], "range": [4.0, 3.3, 2.8], "range_without_RPBE": [2.6, 2.1, 1.8]}}}, "in_rev-vdW-DF2": {"apart": {"dmpd*": "C to 1 Ru (×3); C to 2 Ru (×2)", "O*": "O to 2 Ru", "CH3C(CH)CHC(CH2)CH3*": "C to 3 Ru; H to 1 Ru; C to 1 Ru (×2); C to 2 Ru (×2)", "OH*": "O to 2 Ru"}, "along_the_path": {"before": {"eV_against_the_top_on_the_structures_mesh": -1.41, "parting_C12–H13_Å": 1.09, "forming_H13–O19_Å": 2.25, "bonded": "C to 1 Ru (×4); C to 2 Ru; O to 2 Ru"}, "top": {"eV_against_the_top_on_the_structures_mesh": 0.0, "parting_C12–H13_Å": 1.55, "forming_H13–O19_Å": 1.25, "bonded": "C to 1 Ru (×4); C to 2 Ru; H to 1 Ru; O to 2 Ru"}, "after": {"eV_against_the_top_on_the_structures_mesh": -1.0, "parting_C12–H13_Å": 3.19, "forming_H13–O19_Å": 0.98, "bonded": "C to 1 Ru (×4); C to 2 Ru; O to 2 Ru"}}, "at_the_top": {"bonds_to_the_slab_Å": {"C1–Ru(s)": [2.22], "C4–Ru(s)": [2.22], "C9–Ru(s)": [2.32], "C11–Ru(s)": [2.14], "C12–Ru(s)": [2.16, 2.17], "H13–Ru(s)": [1.9], "O19–Ru(s)": [2.0, 2.05]}, "own_bonds_Å": {"C1–C4": 1.43, "C4–C5": 1.51, "C4–C9": 1.45, "C9–C11": 1.46, "C11–C12": 1.46, "C11–C15": 1.51, "H13–O19": 1.25}, "bader_charge_e": -1.09, "bader_charges_e": {"C1": -0.17, "C4": -0.07, "C5": 0.03, "C9": -0.13, "C11": -0.07, "C12": -0.41, "C15": 0.03, "O19": -0.95}, "work_function_eV": {"clean": 4.87, "with_it": 4.48}, "d_band_centre_of_the_bonded_atoms_when_clean_eV": -1.32, "largest_move_of_a_slab_atom_Å": 0.11, "wavenumbers_cm-1": "1646i 53 65 122 123 153 171 189 200 283 301 325 337 349 393 425 482 485 521 546 586 695 710 748 835 843 894 909 955 985 995 1004 1019 1115 1203 1257 1301 1319 1351 1360 1389 1414 1424 1430 1441 1452 1460 2917 2922 2975 2987 2996 3007 3010 3015 3027 3092", "structure_Å": "C1 0.00 0.00 1.96; H2 -1.06 -0.27 1.97; H3 0.21 0.99 2.37; C4 0.99 -1.02 2.12; C5 2.35 -0.64 2.66; H6 2.48 0.45 2.62; H7 2.44 -0.95 3.72; H8 3.18 -1.09 2.10; C9 0.55 -2.39 1.95; H10 -0.55 -2.50 1.95; C11 1.28 -3.65 2.02; C12 0.50 -4.79 1.55; H13 0.90 -6.27 1.80; H14 -0.58 -4.81 1.72; C15 2.66 -3.83 2.60; H16 3.02 -4.85 2.40; H17 3.40 -3.13 2.18; H18 2.64 -3.68 3.69; O19 1.16 -7.43 1.44; Ru(s) 0.69 -0.64 -0.04; Ru(s) 0.96 -3.43 -0.09; Ru(s) 1.27 -6.03 -0.05; Ru(s) 1.55 -8.71 -0.05"}}, "run_times": ["a search for a fragment's poses with the learned potential PET-MAD (98 atoms): 1,185 s on 16 vCPUs (Intel Xeon).", "a search for a step's saddles with the learned potential PET-MAD (99 atoms): 2,191 s on 16 vCPUs (AMD EPYC).", "rev-vdW-DF2 search for a saddle and its ends in our DFT code, with the learned potential PET-MAD choosing the steps, 2 runs (99 atoms): 597 to 1,612 s each on 16 vCPUs (AMD EPYC, Intel Xeon).", "rev-vdW-DF2 relaxation of a slab in our DFT code (80 atoms): 45 s on 16 vCPUs (AMD EPYC).", "rev-vdW-DF2 single point on a slab in our DFT code, with a search for lower electronic states, 3 runs (80 to 99 atoms): 31 to 841 s each on 16 vCPUs (AMD EPYC, Intel Xeon).", "r²SCAN+rVV10 single point on a slab in our DFT code, with a search for lower electronic states, 2 runs (80 to 99 atoms): 170 to 232 s each on 16 vCPUs (AMD EPYC).", "optB88-vdW single point on a slab in our DFT code, with a search for lower electronic states, 2 runs (80 to 99 atoms): 45 to 206 s each on 16 vCPUs (AMD EPYC, Intel Xeon).", "RPBE single point on a slab in our DFT code, with a search for lower electronic states, 2 runs (80 to 99 atoms): 39 to 58 s each on 16 vCPUs (AMD EPYC).", "searches for saddles and their ends with a learned potential, and not DFT (99 atoms): 21 s on one shared H100.", "rev-vdW-DF2 force constants of an adsorbate by finite differences in our DFT code, 4 runs (99 atoms): 1,299 to 2,512 s each on 16 vCPUs (Intel Xeon)."]}